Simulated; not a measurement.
{"formula": "BaNi4Ga6", "space_group": "P-6m2", "property": "optical response and colour of a metal", "method": {"name": "r²SCAN", "program": "dft", "known_error": "In our tests on 21 metals, its reflectance near 633 nm missed the measured one by 4 percentage points in the median, but by 19 to 28 in copper, TiN and AuAl₂, and in an earlier test by 38 in VN."}, "notes": ["The spectrum is that of independent particles, without local fields or spin–orbit coupling. The free electrons' damping isn't calculated, but taken as 0.1 eV. The transitions between bands are smeared by 0.1 eV, and their lifetimes, which would smooth peaks and dips, are left out.", "A reflectance is a flat surface's at normal incidence, and the colour is that of its mirror reflection in daylight. They and ε are means over polarisations. The film is free-standing and has that mean ε, and the sunlight is AM1.5G. The sphere is far smaller than the wavelength, and a value for a range is a mean over photon energy. The dip is the lowest clear local minimum from 390 to 750 nm, and its place is only rough.", "The lowest plasmon is taken as the first energy at which ε₁ rises through zero with an ε₂ under 2, or under 5 if that zero is sharp. The strongest peak of energy loss can lie far higher. Over 8 eV ε₁ often grazes zero, so the plasmon can be many eV wide, and another zero could have counted. Its energy hasn't been tested against measurement."], "structure": {"cell": {"a": 7.045, "c": 4.007}, "sites": [["Ba", "1a", 0, 0, 0], ["Ni", "1c", "1/3", "2/3", 0], ["Ni", "3k", 0.7838, 0.2162, 0.5], ["Ga", "3j", 0.5345, 0.4655, 0], ["Ga", "3k", 0.2044, 0.7956, 0.5]], "relaxed_in": "r²SCAN", "starting_structure": "a calculated one from the Alexandria database"}, "values": {"unscreened_plasma_energy_of_free_electrons_eV": 4.57, "least_unscreened_plasma_energy_over_polarisations_eV": 3.13, "polarisation_of_plasmon_and_onset": "along c", "lowest_plasmon_eV": 12.68, "interband_onset_eV": null, "reflectance_percent": {"450 nm": 44, "550 nm": 57, "633 nm": 66, "650 nm": 67}, "permittivity_at_633_nm": {"ε1": -10, "ε2": 18}, "dip_in_reflectance": {"wavelength_nm": 440, "reflectance_percent": 44}, "interband_ε2": {"0.5 eV": 81, "0.75 eV": 73, "1 eV": 45, "1.25 eV": 33, "1.5 eV": 27, "2 eV": 16, "3 eV": 13, "5 eV": 8.9}, "plasmonic_quality_−ε1/ε2_at_633_nm": 0.58, "colour_CIELAB": {"L*": 81, "a*": 2, "b*": 13, "C*": 13}, "sunlight_absorbed_by_an_opaque_piece_percent": 36, "daylight_through_a_10_nm_film_percent": 30, "width_of_hyperbolic_range_eV": 0.0, "absorption_of_a_small_sphere_in_water_um2_per_um3": {"400 to 700 nm": 19, "700 to 1350 nm": 4.1}, "mean_interband_ε2_from_800_to_2500_nm": 50}, "ground_state": {"method": "r²SCAN", "program": "dft", "energy_above_hull_meV_per_atom": 114, "magnetic_order": "none"}, "notes_on_the_results": {"notes": ["The free electrons' plasma energy is 4.57 eV (3.1 across c and 6.6 along c). The plasmon is given for light polarised along c, where the crystal conducts best. That polarisation's ε₁ first rises through zero at 2.76 eV, but with an ε₂ of 8.8 that is too damped to count as a plasmon. The lowest zero that is sharp, or has little loss, is the plasmon at 12.68 eV.", "Up to 8 eV, the mean ε₂ of the transitions between bands has a local peak of 15 at 3.6 eV. For light polarised along c, the ε₂ of the transitions between bands is already over 1 at 0.3 eV, the lowest energy that is looked at, so no onset is given. A clear window, in which it stays under 1 just above the plasmon, is looked for only where the plasmon lies under 5 eV.", "At 633 nm, depending on the polarisation, it reflects 65% across c and 68% along c, a contrast of 4 points by the unrounded values.", "The absorption of a small sphere of it in water has no strong, clear peak between 0.5 and 5 eV, but rises to 60 μm² per μm³ by 5 eV. The sphere's plasmon needs ε₁ near −3.5 and a small ε₂.", "From 2.95 eV to 3.40 eV, ε₁ is negative for one polarisation and positive for another, and that is the widest of several such stretches. But to count as hyperbolic it has to be larger in size than ε₂ in both, and no such range is 0.05 eV wide. Within that stretch it comes nearest at 3.24 eV, where ε is −1.3 + 13i across c and 2.4 + 12i along c."]}, "run_times": {"this_property": ["r²SCAN single point with independent-particle optics (11 atoms, 396 k-points, 161 bands, k·p interpolation between the k-points): 2.5 min on 4 vCPUs (Intel Xeon)."]}}